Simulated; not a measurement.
{"step": "SiH2* → SiH* + H*", "face": "Mo(111)", "about": "Part of a network of reactions for the thermal atomic layer deposition of Mo on itself. The slab was cut from the crystal at rev-vdW-DF2's lattice (a = 3.149 Å), and is 9.7 Å thick, with its lowest 50% of atoms held. In rev-vdW-DF2 its surface energy is 8% above that of the lowest face that was tried, (110). In rev-vdW-DF2's tests of this slab with Cl, CO and an adatom, a finer k-mesh than the energies' moved an energy of adsorption by up to 0.03 eV (1.5%), a wider cell (where the site was the same) by 0.010 eV (0.6%), and more held layers by 0.06 eV (3.7%), where the percentages are of those energies' mean size.", "method": "Plane-wave PAW DFT in our DFT code. rev-vdW-DF2 made the structures and vibrations, from starts that learned potentials proposed, and r²SCAN+rVV10, optB88-vdW and RPBE are single points on those structures. optB88-vdW is close kin to rev-vdW-DF2, so their agreement shows little, and RPBE has no dispersion, so it binds large fragments too weakly. A star marks what is adsorbed. Each fragment is alone in its cell on a clean face, where a film that grows is crowded and rough. Energies are electronic, with no zero-point energy unless they say so. The slab is Mo84, with its lowest 42 atoms held, in a cell of 1.20 nm² by 25 Å, with a dipole correction. Its k-mesh is 2×2 shifted for structures and 3×3 shifted for energies, which are extrapolated from a Gaussian smearing of 0.2 eV. Each energy had a search for lower electronic states. rev-vdW-DF2's also tested for a magnet, and the other methods have spin only where it found one. Wavenumbers are with the slab held still, so by the reduced mass the stretch of a bond to one of its atoms is too low, by up to about half where that atom is much the lighter. Reactants and products are each at their lowest found, and apart, from runs that aren't among those timed here. Atoms count as bonded within 1.22 times the sum of their covalent radii plus 0.1 Å, and hollows of different stacking aren't told apart.", "search": "The learned potential PET-MAD began 18 scans and 40 guesses with the bonds half made, and refined the lowest, which it also tried at 24 other places. Another learned potential climbed from 32 copies of the lowest tops. DFT tried 1 of the lowest paths, and a lower one may exist. Moves between sites and conformers are taken to be faster than the step. One calculator jumped between all these structures, which is the likely cause of any warning on its trajectory's energy.", "known_errors": ["Against 15 barriers of small molecules on Ru, Rh, Ir and NiAl, derived from measurements (three are those of functionals that match molecular beams, one of them RPBE), the mean absolute error was 0.41 eV (46% of the mean size) in rev-vdW-DF2, 0.50 (55%) in r²SCAN+rVV10, 0.35 (39%) in optB88-vdW and 0.16 (18%) in RPBE. On average rev-vdW-DF2 put the 7 from the gas 0.56 eV (77%) too low, the 5 splittings on the surface 0.29 eV (31%) too low and the 3 recombinations 0.28 eV (22%) too high. In rev-vdW-DF2, 29 differences between them of over 0.2 eV (0.87 on average) were 58% off, and 86% had the right sign. So rev-vdW-DF2 missed our pass mark (0.2 eV and 25%, with differences under 50% off and 85% right in sign). RPBE met it. Trends between faces are barely tested. No measured case had a halogen, a precursor or a large ligand, or was on Mo or a silicide.", "A random 162 steps were searched again on PET-MAD alone, about three times as hard and from another seed. In rev-vdW-DF2 its top was over 0.1 eV lower (about 14% of a typical barrier) in 24, and that much higher in 11. Only 10 of the lower ones were converged saddles that lead to the products, and those were at most 0.5 eV lower.", "As a test of the program alone, VASP made r²SCAN+rVV10 single points on the same structures for 1099 steps of smaller fragments without spin. Its barriers differed from our DFT code's by a mean 0.004 eV (0.6% of their mean size), and by at most 0.03."], "outcome": "The top is a saddle that was converged on DFT's forces, with a negative curvature along its mode. DFT relaxations from its two sides gave the structures before and after it. Those could stop at 0.05 eV/Å, so either may be a shelf and no true minimum.", "top_above_the_reactants_eV": {"rev-vdW-DF2": 0.11, "r²SCAN+rVV10": 0.09, "optB88-vdW": 0.12, "RPBE": 0.11, "range": "0.03 eV, 28% of their mean size (0.03 eV without RPBE)"}, "reaction_energy_eV": {"rev-vdW-DF2": -0.32, "r²SCAN+rVV10": -0.37, "optB88-vdW": -0.32, "RPBE": -0.33, "range": "0.05 eV, 15% of their mean size (0.05 eV without RPBE)", "signs": "agree"}, "rates": {"about": "By transition-state theory, at kT/h over the highest in free energy of the top and the two sides, with no tunnelling, diffusion or count of equivalent paths. Where two fragments meet, a constant is per site, and is to be multiplied by both coverages. The adsorbate's atoms vibrate harmonically on a rigid slab, with imaginary modes and those under 50 cm⁻¹ raised to that, which understates the entropy of what is loosely bound.", "°C": [200, 300, 400], "forward": {"rev-vdW-DF2_zero_point_change_to_the_top_eV": -0.04, "rev-vdW-DF2_prefactor_over_the_top_at_300_°C_per_s": "9.0e+12", "log10_rate_constant_per_s": {"rev-vdW-DF2": [12.2, 12.4, 12.5], "r²SCAN+rVV10": [12.3, 12.5, 12.6], "optB88-vdW": [12.0, 12.2, 12.4], "RPBE": [12.1, 12.3, 12.5], "range": [0.3, 0.3, 0.2], "range_without_RPBE": [0.3, 0.3, 0.2]}}, "backward": {"rev-vdW-DF2_zero_point_change_to_the_top_eV": -0.01, "rev-vdW-DF2_prefactor_over_the_top_at_300_°C_per_s": "5.0e+12", "log10_rate_constant_per_s": {"rev-vdW-DF2": [8.2, 9.0, 9.6], "r²SCAN+rVV10": [7.9, 8.7, 9.3], "optB88-vdW": [8.0, 8.9, 9.4], "RPBE": [8.0, 8.9, 9.5], "range": [0.3, 0.3, 0.3], "range_without_RPBE": [0.3, 0.3, 0.3]}}}, "in_rev-vdW-DF2": {"apart": {"SiH2*": "Si to 7 Mo; H to 1 Mo (×2)", "H*": "H to 2 Mo", "SiH*": "Si to 7 Mo; H to 1 Mo"}, "along_the_path": {"before": {"eV_against_the_top_on_the_structures_mesh": -0.11, "parting_Si1–H2_Å": 1.66, "bonded": "Si to 7 Mo; H to 1 Mo (×2)"}, "top": {"eV_against_the_top_on_the_structures_mesh": 0.0, "parting_Si1–H2_Å": 1.82, "bonded": "Si to 7 Mo; H to 1 Mo (×2)"}, "after": {"eV_against_the_top_on_the_structures_mesh": -0.36, "parting_Si1–H2_Å": 3.62, "bonded": "Si to 7 Mo; H to 2 Mo; H to 1 Mo"}}, "at_the_top": {"bonds_to_the_slab_Å": {"Si1–Mo(s)": [2.5, 2.63, 2.7, 2.71, 2.98, 3.01, 3.02], "H2–Mo(s)": [1.87], "H3–Mo(s)": [1.94]}, "own_bonds_Å": {"Si1–H2": 1.82, "Si1–H3": 1.66}, "bader_charge_e": -0.72, "bader_charges_e": {"Si1": 0.35, "H2": -0.49, "H3": -0.58}, "work_function_eV": {"clean": 4.27, "with_it": 4.37}, "d_band_centre_of_the_bonded_atoms_when_clean_eV": -0.17, "largest_move_of_a_slab_atom_Å": 0.2, "wavenumbers_cm-1": "461i 198 218 290 528 814 1044 1303 1412", "structure_Å": "Si1 0.00 0.00 0.86; H2 1.31 -1.17 1.31; H3 -0.86 -1.18 1.64; Mo(s) 0.03 -0.04 -1.64; Mo(s) 1.73 1.92 -0.68; Mo(s) -2.50 0.47 -0.69; Mo(s) 0.87 -2.46 -0.66; Mo(s) -1.67 -1.97 0.07; Mo(s) -0.81 2.37 0.03; Mo(s) 2.53 -0.51 0.06"}}, "run_times": ["a search for a fragment's poses with the learned potential PET-MAD (87 atoms): 190 s on 16 vCPUs (AMD EPYC).", "a search for a step's saddles with the learned potential PET-MAD (87 atoms): 885 s on 16 vCPUs (Intel Xeon).", "rev-vdW-DF2 search for a saddle and its ends in our DFT code, with the learned potential PET-MAD choosing the steps (87 atoms): 602 s on 16 vCPUs (Intel Xeon).", "rev-vdW-DF2 relaxation of a slab in our DFT code (84 atoms): 71 s on 16 vCPUs (Intel Xeon).", "rev-vdW-DF2 single point on a slab in our DFT code, with a search for lower electronic states, 3 runs (84 to 87 atoms): 55 to 1,456 s each on 16 vCPUs (AMD EPYC, Intel Xeon).", "r²SCAN+rVV10 single point on a slab in our DFT code, with a search for lower electronic states, 2 runs (84 to 87 atoms): 183 to 497 s each on 16 vCPUs (AMD EPYC, Intel Xeon).", "optB88-vdW single point on a slab in our DFT code, with a search for lower electronic states, 2 runs (84 to 87 atoms): 81 to 88 s each on 16 vCPUs (Intel Xeon).", "RPBE single point on a slab in our DFT code, with a search for lower electronic states, 2 runs (84 to 87 atoms): 59 to 168 s each on 16 vCPUs (AMD EPYC, Intel Xeon).", "searches for saddles and their ends with a learned potential, and not DFT (87 atoms): 31 s on one shared H100.", "rev-vdW-DF2 force constants of an adsorbate by finite differences in our DFT code (87 atoms): 446 s on 16 vCPUs (Intel Xeon)."]}